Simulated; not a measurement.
{"formula": "Sm3Si2O6Cl5", "space_group": "C2/m", "property": "vacancy", "of": {"defect": "O vacancy", "site": ["O", "4i", 0.0464, 0, 0.1865], "charge": 0}, "method": {"name": "r²SCAN supercell, relaxed in a fixed cell", "program": "our DFT code", "known_error": "In 25 pure metals the vacancy's energy was 0.3 eV from the measured one on average and up to 1.1 eV off, and O's in twelve oxides 0.8 eV and up to 1.9; no alloy or metallic compound was checked, and of magnetic compounds only two oxides, whose O vacancies were 0.3 and 0.9 eV too high."}, "notes": ["It is in a supercell of 64 atoms that repeats every 10.6 Å.", "The 4f electrons of Sm are held in the core, so a vacancy's electrons or holes can't change their number here. If they do in the real crystal, the vacancy takes less energy.", "In the compound the chemical potential of O is at most its element's, and wherever it is lower, the vacancy costs less by as much.", "Only the neutral defect was calculated, though in a crystal with a gap a charged one may cost less.", "An element's sites are numbered in the order in which the structure lists them.", "The remaining notes are on the crystal's structure and ground state.", "Sm is calculated as trivalent, with its 4f electrons held in the core, so their moment and levels are left out. Its PAW file is pslibrary's, regenerated with an added f projector that was set by agreement with VASP.", "Sm's empty 4f level may really lie below the conduction band, and narrow the gap.", "The gap in r²SCAN is usually too narrow, unless a real 4f level lies inside it."], "values": {"formation_energy_with_its_atom_put_in_its_element_eV": 5.45, "the_same_with_no_atom_moved_eV": 6.57, "element_as": "O₂ molecules", "change_of_net_moment_without_4f_moments_muB": 0.0}, "structure": {"cell": {"a": 10.64, "b": 10.579, "c": 11.913, "beta": 103.1}, "sites": [["Sm", "4e", 0.25, 0.25, 0], ["Sm", "8j", 0.1665, 0.248, 0.6687], ["Si", "8j", 0.036, 0.1445, 0.1419], ["O", "4g", 0, 0.1465, 0], ["O", "4i", 0.0464, 0, 0.1865], ["O", "8j", 0.086, 0.2155, 0.828], ["O", "8j", 0.1736, 0.2147, 0.1719], ["Cl", "4i", 0.2314, 0, 0.6684], ["Cl", "4i", 0.3157, 0, 0.0036], ["Cl", "4i", 0.3819, 0, 0.3588], ["Cl", "8j", 0.106, 0.2127, 0.4203]], "relaxed_in": "r²SCAN", "starting_structure": "a calculated one from the Materials Project"}, "ground_state": {"method": "r²SCAN", "program": "our DFT code", "energy_above_hull_meV_per_atom": 12, "magnetic_order_without_4f_moments": "none"}, "notes_on_the_results": {"notes": ["Of the sites that DFT relaxed, the cheapest is O2.", "Relaxing moves the nearest atoms: 2 Si by 0.28 Å inwards. The distances that shorten by 0.4 Å or more, to under 3.6 Å, are 1 Si–Si from 3.06 to 2.43 Å and 4 O–Si from 4.06 to 3.49 Å.", "The crystal's gap in r²SCAN is 5.11 eV, and the vacancy leaves 2.0 electrons in it, about 0.3 eV above the valence band.", "The vacancy is set against the supercell relaxed without it, which lies 0.15 eV under the undistorted crystal. A learned potential (PET-OMat) gave DFT its first guesses. It finds the crystal itself ready to distort, as DFT does, so it didn't look for other minima, and one may be lower. From the undistorted crystal, DFT reached the same energy. Also relaxed: O1, 0.35 eV higher (its largest move is Si's 0.39 Å, its shortest new contact is Si–Si at 2.51 Å and its highest filled level lies about 0.7 eV above the valence band); O3, 0.61 eV higher (its largest move is Si's 0.32 Å and its highest filled level lies about 1.6 eV above the valence band); O4, 0.62 eV higher (its largest move is O's 0.31 Å and its highest filled level lies about 1.7 eV above the valence band)."]}, "run_times": {"this_property": ["The learned potential PET-OMat, relaxations of a supercell with a vacancy (63 atoms, 4 defect positions): 75 s on 16 vCPUs (Intel Xeon).", "Our DFT code, r²SCAN relaxation in a fixed cell, 9 runs (6 k-points): from 23 s (64 atoms, 6 steps) to 44 s (63 atoms, 11 steps) on 16 vCPUs, summing to 4.8 min.", "Our DFT code, r²SCAN single point, 23 runs: from 14 s (32 atoms, 36 k-points) to 30 s (63 atoms, 18 k-points) on 16 vCPUs, summing to 8.6 min.", "Our DFT code, r²SCAN single point (32 atoms, 12 k-points): 20 s on 4 vCPUs (Intel Xeon).", "Together these used 3.9 vCPU-hours.", "Its runs, timed or not, include those on the perfect crystal, but not any shared ones behind its element's energy."]}}